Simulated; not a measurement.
{"property": "core-level binding energies and their shifts (XPS)", "surface": "amorphous InGaZnO₄ with 6.9 OH per nm²", "species": "CF2 (difluorocarbene), adsorbed whole. Its C is bonded to 1 Ga and 1 O of the surface. It accepts 1 hydrogen bond. Within the slab 1 Ga–O bond opened.", "structure_from": "r²SCAN+rVV10 in our DFT code relaxed it, after a search with a learned potential. It's the lowest structure found in which the adsorbate stays whole, and its reactions, which may lead lower, weren't searched for. In that functional it lies at -2.55 eV from the clean slab and the free adsorbate.", "series": ["Core levels after adsorption of CF2 on hydroxylated amorphous oxides, changing the oxide"], "slab": "The slab was cut from a glass that the learned potential PET-MAD-S 1.6 quenched from the melt, and that r²SCAN+rVV10 relaxed to zero stress. Its lower part is held, and carries three split water molecules. That potential placed the water, and annealed the slab, and r²SCAN+rVV10 then chose among several forms. Here its cell has 55 O, 12 Zn, 12 In, 12 Ga, 14 H, C and 2 F in all, on 1.16 nm², which makes 0.86 of the added species per nm². This is one patch of 1.2 nm² of one glass, whose sites differ from each other and from other patches'. The clean face is metastable, as a rearranged form of a slab of 105 atoms lies about 0.4 eV lower in r²SCAN+rVV10.", "definition": "A binding energy is the energy that takes one electron out of that atom's core shell, with the other electrons relaxed and the nuclei held, as in the main line of an X-ray photoelectron spectrum (XPS). It counts from the clean face's vacuum level, with the substrate's own lines held where they are on the clean face, as spectra are aligned in practice. A measured spectrum counts from the sample's Fermi level, and so lies several eV lower, so it's the distances between the lines here, the substrate's included, that compare with one. A shift is this line less the other, so that a positive one is a higher binding energy. Its initial-state part is the change in the depth of the shell's Kohn–Sham level without a hole, and its final-state part is the rest, which is negative where the hole is better screened. Satellites, multiplets and vibrations are left out.", "method": "Plane-wave PAW DFT in VASP 6.6.1, in r²SCAN, HSE06 and PBEsol, all on that one structure, with a cutoff of 450 eV, real-space projectors, Gaussian smearing of 0.05 eV, the Γ point, and the Coulomb kernel cut off across the vacuum. The PAW files are O, Zn, In_d, Ga_d, H, C and F. Each energy is the difference of two self-consistent total energies, with and without the hole (ΔSCF). The hole is spherical and has no spin, and the rest of the core is frozen. The runs have no spin. The electron leaves the slab. Our own classical correction turns the thin slab, with a hole in every cell, into a thick solid with one hole. It treats the hole as a charge in a layered dielectric (after Komsa and Pasquarello, Phys. Rev. Lett. 110, 095505, 2013), whose permittivity is the slab's own answer to a field in r²SCAN. With a hole the bands' fillings are held, with few or no empty bands, so VASP's warnings of too few bands and of their order are expected. The energy is minimised until a step gains under 3 meV, or for at most 16 steps (twice, if those still gain over 30), in PBEsol from the ground state's orbitals, and then in each other functional from the last one's. That aims at the state which grows out of the ground state, though where the hole pulls an empty level down, electrons can drift into it. Charges are Bader's, from critic2, and count the hole's own. They're only a rough guide to a shift, since a hole makes its atom's basin swell, and the border between two atoms of one element moves easily. So a species' gain of Bader electrons overstates what the hole draws from the slab, most of all where its atom is bonded to the surface. A bond here is a distance within about 0.4 Å of the sum of two covalent radii.", "scale": "The calculation gives only differences, so each functional is made to match one measured line of each element, which no shift depends on: C 1s at 290.84 eV in CH4 gas (as given by Wang and Chong, 2025); F 1s at 694.31 eV in HF gas (as given by Beach, 1985); O 1s at 539.9 eV in H2O gas (as given by Ozaki et al., 2016); Ga 2p3/2 at 1116.4 eV from the Fermi level in gallium (as given by the X-Ray Data Booklet), with HSE06 made to match r²SCAN on GaMe3 gas instead; In 3d5/2 at 443.9 eV from the Fermi level in indium (as given by the X-Ray Data Booklet), with HSE06 made to match r²SCAN on InMe3 gas instead; Zn 2p3/2 at 1021.8 eV from the Fermi level in zinc (as given by the X-Ray Data Booklet), with HSE06 made to match r²SCAN on ZnMe2 gas instead. ", "known_errors": "Our lab check was on OH, water and small molecules on oxides, half of them on TiO₂. r²SCAN missed 14 measured shifts between two lines of one element in one sample by 0.30 eV on average, or 11% of their mean size (HSE06 by 0.31 eV and PBEsol by 0.29 eV), and by 1.1 at most, and had the right sign in 14 of the 14 of 0.2 eV or more. It missed 4 distances between lines of unlike elements by 0.34 eV on average, or 0.16% (HSE06 by 0.26 eV and PBEsol by 0.53 eV), and by 0.5 at most. That met our own marks. It had no case like this one, with such a species on this sort of substrate, so these values' errors may be larger. The scale of Ga, In and Zn is set in a metallic crystal, and carries over to other materials less well. On such scales r²SCAN's binding energies of gases were off from measurements by -0.1 to +0.1 eV for Sn, -1.2 to -0.3 eV for Ti, -1.1 to -0.3 eV for Cr, +0.3 to +0.4 eV for Fe and +0.2 to +0.9 eV for Co (at most 0.3%), and no other element was tested. A distance between such a line and another element's has that error too, and shifts between like compounds should be surer. On the molecules by which we chose the PAW files, r²SCAN's shifts differed on average from those of all-electron PySCF, whose whole core relaxes, by 0.05 eV for C (1%; 10 molecules; 0.03 eV in the final-state part alone), 0.03 eV for F (3%; 8 molecules; 0.01 eV in the final-state part alone), 0.03 eV for O (2%; 8 molecules; 0.05 eV in the final-state part alone), 0.04 eV for Ga (2%; 4 molecules; 0.29 eV in the final-state part alone), 0.04 eV for In (2%; 3 molecules; 0.08 eV in the final-state part alone) and 0.14 eV for Zn (6%; 3 molecules; 0.29 eV in the final-state part alone). In tests on a few insulators and semiconductors, a line moved by 0.03 eV on average and 0.16 at most with the holes twice as far apart, at the same coverage (21 holes, in PBEsol); by 0.03 eV on average and 0.10 at most with a thicker slab (9 holes, in PBEsol); by 0.01 eV on average and 0.08 at most with a finer k-mesh (15 holes, in PBEsol); by 0.03 eV on average and 0.13 at most with a cutoff of 600 eV and exact projectors (9 holes, in r²SCAN). Between our thin slabs of one compound, the distance of the substrate's own lines from each other varies by up to about 0.4 eV (0.7 in SrTiO₃). No shift of a surface species from a free molecule was checked against measurements, and such a one also has the error of the face's vacuum level. The lines are for this coverage, and include the field of the species in the other cells. In three PBEsol tests outside metals, a quarter of the coverage moved a line by 0.14 to 0.37 eV, or 14 to 27% of the species' change to the vacuum level. A line also depends on its structure: bonds 0.02 Å shorter moved one molecule's Hf 4f by 0.22 eV.", "substrate": {"about": "Its own lines are of a hole on one atom near the clean slab's middle, which is only 5 Å under its outermost atoms, moved by their initial-state shifts to the mean of that element's atoms there.", "binding_energy_eV": {"In 3d5/2": {"r²SCAN": 448.97, "HSE06": 449.05, "PBEsol": 448.82}, "Ga 2p3/2": {"r²SCAN": 1121.72, "HSE06": 1121.84, "PBEsol": 1121.49}, "Zn 2p3/2": {"r²SCAN": 1025.85, "HSE06": 1025.97, "PBEsol": 1025.75}, "O 1s": {"r²SCAN": 534.55, "HSE06": 534.54, "PBEsol": 534.64}}, "standard_deviation_of_those_atoms'_levels_in_r²SCAN_eV": {"In": 0.35, "Ga": 0.36, "Zn": 0.21, "O": 0.43}, "electronic_permittivity_in_the_slab's_middle_in_r²SCAN": 4.0, "change_of_the_vacuum_level_from_the_clean_face's_in_r²SCAN_eV": 0.45}, "lines": [{"line": "C 1s", "atom": "C1", "which_is": "C in CF2, bonded to 2 F, and to O and Ga of the surface", "atoms_like_it_with_itself": 1, "bond_lengths_ang": {"F": [1.38, 1.4], "surface O": [1.38], "surface Ga": [2.01]}, "height_over_the_clean_face's_outermost_heavy_atom_ang": 0.4, "binding_energy_eV": {"r²SCAN": 294.23, "HSE06": 294.45, "PBEsol": 294.18}, "shifts": [{"from": "free CF2's C bonded to 2 F", "eV": {"r²SCAN": -3.97, "HSE06": -4.12, "PBEsol": -3.94}, "initial-state_part_in_r²SCAN_eV": -0.74, "final-state_part_in_r²SCAN_eV": -3.23}], "in_r²SCAN": {"bader_charge_without_and_with_the_hole_e": [1.4, 0.65], "species'_gain_of_bader_electrons_with_the_hole": 0.97, "correction_for_the_hole's_images_already_included_eV": 2.85}}, {"line": "F 1s", "atom": "F2", "which_is": "F in CF2, bonded to C", "atoms_like_it_with_itself": 2, "bond_lengths_ang": {"C": [1.38]}, "height_over_the_clean_face's_outermost_heavy_atom_ang": 1.3, "binding_energy_eV": {"r²SCAN": 691.3, "HSE06": 691.3, "PBEsol": 691.3}, "shifts": [{"from": "free CF2's F bonded to C", "eV": {"r²SCAN": -4.19, "HSE06": -4.17, "PBEsol": -4.23}, "initial-state_part_in_r²SCAN_eV": -2.34, "final-state_part_in_r²SCAN_eV": -1.85}], "in_r²SCAN": {"bader_charge_without_and_with_the_hole_e": [-0.68, 0.05], "species'_gain_of_bader_electrons_with_the_hole": 0.35, "range_of_the_like_atoms'_initial-state_shifts_from_this_one_eV": [0.0, 0.11], "correction_for_the_hole's_images_already_included_eV": 2.99}}, {"line": "O 1s", "atom": "O3", "which_is": "surface O bonded to Zn and Ga, and to C of the species", "atoms_like_it_with_itself": 1, "bond_lengths_ang": {"Zn": [1.96], "Ga": [2.08], "species C": [1.38]}, "height_over_the_clean_face's_outermost_heavy_atom_ang": -0.4, "binding_energy_eV": {"r²SCAN": 536.71, "HSE06": 536.7, "PBEsol": 536.79}, "shifts": [{"from": "the substrate's own line", "eV": {"r²SCAN": 2.16, "HSE06": 2.17, "PBEsol": 2.15}, "initial-state_part_in_r²SCAN_eV": 1.13, "final-state_part_in_r²SCAN_eV": 1.03}], "in_r²SCAN": {"bader_charge_without_and_with_the_hole_e": [-1.23, -0.74], "correction_for_the_hole's_images_already_included_eV": 2.78}}, {"line": "Ga 2p3/2", "atom": "Ga4", "which_is": "surface Ga bonded to 3 O, and to C of the species", "atoms_like_it_with_itself": 1, "bond_lengths_ang": {"O": [1.81, 1.88, 1.93], "species C": [2.01]}, "height_over_the_clean_face's_outermost_heavy_atom_ang": -1.1, "binding_energy_eV": {"r²SCAN": 1122.12, "HSE06": 1122.25, "PBEsol": 1121.9}, "shifts": [{"from": "the substrate's own line", "eV": {"r²SCAN": 0.4, "HSE06": 0.41, "PBEsol": 0.41}, "initial-state_part_in_r²SCAN_eV": 0.19, "final-state_part_in_r²SCAN_eV": 0.21}], "in_r²SCAN": {"bader_charge_without_and_with_the_hole_e": [1.71, 2.05], "correction_for_the_hole's_images_already_included_eV": 2.69}}], "agreement_of_the_functionals": {"shifts_whose_sign_they_agree_on": 4, "shifts_whose_sign_they_disagree_on": 0, "their_mean_span": "0.07 eV, or 3% of the shifts' mean size"}, "clean_face's_top_atoms'_binding_energies_in_r²SCAN_eV": ["O bonded to H, Ga and In, 2.7 Å deep: 535.99", "O bonded to H, Ga and In, 0.3 Å deep: 537.20", "Ga bonded to 4 O, 2.0 Å deep: 1121.90", "Ga bonded to 4 O, 2.5 Å deep: 1122.23", "O bonded to H and Ga, 0.0 Å deep: 536.09", "O bonded to H and Ga, 0.4 Å deep: 536.46", "O bonded to H and 2 Zn, 1.8 Å deep: 536.45", "O bonded to H, In and Zn, 0.5 Å deep: 535.83", "Ga bonded to 5 O, 1.8 Å deep: 1122.26"], "structure": {"about": "In Å, with z along the outward normal. The atoms with lines are numbered, and the rest of the species and the slab's nearest atoms follow.", "cell_ang": [[10.829, 0.0, 0.0], [0.318, 10.751, 0.0], [0.0, 0.0, 23.0]], "atoms": ["C1 0.00 0.00 0.00", "F2 -0.17 1.01 0.92", "O3 1.12 0.30 -0.75", "Ga4 -1.41 -0.20 -1.41", "F 0.29 -1.13 0.77", "O -3.11 -0.80 -1.56", "O -1.12 1.47 -2.24", "O -0.25 -1.40 -2.38", "Zn 0.71 2.00 -1.64", "H 1.88 -2.12 0.07", "Ga 1.62 -1.12 -2.18", "H -3.48 -0.44 -2.38", "H -0.06 3.57 0.20", "O 2.38 -2.16 -0.75", "O 2.65 0.19 -3.05", "H 3.20 0.85 -2.56", "O 0.55 3.63 -0.54", "Ga -0.95 -3.03 -2.90", "Ga -2.43 2.79 -2.31", "O -2.19 -0.70 -4.67"]}, "run_times": ["the ground state of a slab in VASP, in PBEsol and then r²SCAN and then HSE06, with its answer to a field (108 atoms): 2,012 s on 16 vCPUs (AMD EPYC).", "a core hole of a slab in VASP, in PBEsol and then r²SCAN and then HSE06, 4 runs (108 atoms): 857 to 1,314 s each on 16 vCPUs (AMD EPYC, Intel Xeon)."]}